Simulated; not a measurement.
{"formula": "Ba3CuGa2", "space_group": "C2/c", "property": "electric field gradients and quadrupole couplings", "method": {"name": "r²SCAN", "program": "dft", "known_error": "In our tests on 74 crystals, 83 quadrupole couplings of various elements lay typically 10% from the measured ones, and within 25% four times in five, though small ones can be far off."}, "notes": ["The gradients are for atoms at rest. Vzz is the tensor's principal value of largest size. A coupling is the size of eQVzz/h, for the isotope's tabulated quadrupole moment Q (Stone, IAEA, INDC(NDS)-0833, 2021). A site's number counts its element's sites in the structure's order."], "caution": "Some of these results are doubtful; see the notes after them.", "values": {"sites": {"Ba1": {"Vzz_1e21_V_per_m2": 6.23, "asymmetry": 0.66, "isotope": "137Ba", "quadrupole_coupling_size_MHz": 35.6, "highest_NQR_line_MHz": 19.0}, "Ba2": {"Vzz_1e21_V_per_m2": -7.25, "asymmetry": 0.68, "isotope": "137Ba", "quadrupole_coupling_size_MHz": 41.4, "highest_NQR_line_MHz": 22.2}, "Cu": {"Vzz_1e21_V_per_m2": -5.34, "asymmetry": 0.06, "Vzz_axis": "at 19° to its shortest bond (to Ga)", "isotope": "63Cu", "quadrupole_coupling_size_MHz": 28.4, "highest_NQR_line_MHz": 14.2}, "Ga": {"Vzz_1e21_V_per_m2": -6.85, "asymmetry": 0.48, "isotope": "69Ga", "quadrupole_coupling_size_MHz": 28.3, "highest_NQR_line_MHz": 14.7}}}, "structure": {"cell": {"a": 10.624, "b": 10.839, "c": 7.072, "beta": 100.94}, "sites": [["Ba", "4e", 0, 0.0911, 0.25], ["Ba", "8f", 0.1619, 0.3982, 0.0723], ["Cu", "4e", 0, 0.7862, 0.25], ["Ga", "8f", 0.1651, 0.2865, 0.5873]], "relaxed_in": "r²SCAN", "starting_structure": "a calculated one from the Alexandria database"}, "ground_state": {"method": "r²SCAN", "program": "dft", "energy_above_hull_meV_per_atom": 27, "magnetic_order": "none"}, "notes_on_the_results": {"notes": ["By Löwdin's projections, Cu's d orbitals hold 9.74 electrons, and dxy + dx²−y² − (dxz + dyz)/2 − dz² is +0.06, with z along the axis of Vzz. These counts move charge from anions to cations, so they compare only between sites with like neighbours, and to about 0.03 electron. A positive imbalance makes Vzz more positive, but uneven p orbitals, which aren't counted, often outweigh it.", "At Ba1, Ba2 and Ga, a coarser mesh of k-points may change the gradient by up to a quarter, or by 0.04 × 10²¹ V/m² where it is small."]}, "run_times": {"this_property": ["r²SCAN single point with electric field gradients, 2 runs (12 atoms): 19 s (240 k-points) and 32 s (480 k-points) on 16 vCPUs (AMD EPYC).", "r²SCAN single point (12 atoms, 240 k-points): 26 s on 16 vCPUs (AMD EPYC).", "Together these used 21 vCPU-minutes."]}}